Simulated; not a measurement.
{"material": "amorphous Al₇₈B₁₀Li₇Si₅ oxide", "nominal_atomic_percent": {"Al": 31.77, "B": 4.07, "Li": 2.85, "O": 59.27, "Si": 2.04}, "how_its_cells_were_made": "The learned potential PET-MAD-S 1.6 cooled 6 melts of about 99 atoms (starting temperature 3300 to 3700 K) at 90 to 100 K/ps, with its pressure corrected to DFT's, to 45% of their starting temperature, and then to 300 K in a few ps. VASP, in r²SCAN+rVV10 without spin, then relaxed each glass's atoms and volume at 0 K. Springs kept the hot anions from pairing. So fast a quench leaves more disorder than a real glass has, and the composition may really crystallise or unmix.", "cell": "Number 4 of 6. One cell's values scatter about the glass's.", "atoms_in_the_cell": {"Al": 31, "B": 4, "Li": 3, "O": 58, "Si": 2}, "structure": {"method": "A learned potential's quench, last relaxed in r²SCAN+rVV10 by our DFT code.", "cubic_cell_side_angstrom": 10.065, "positions_angstrom": {"Al": [[5.27, 7.12, 10.06], [3.94, 4.7, 8.53], [8.79, 10.02, 2.68], [7.36, 9.41, 7.59], [9.79, 1.21, 7.65], [6.22, 2.45, 7.68], [9.14, 8.86, 4.97], [5.96, 4.64, 6.03], [4.62, 8.31, 2.77], [8.98, 4.23, 7.05], [1.9, 4.35, 6.17], [2.08, 3.15, 9.25], [8.26, 2.98, 9.84], [1.74, 3.06, 2.34], [1.72, 8.9, 6.45], [4.49, 0.08, 7.15], [8.34, 6.73, 10.01], [6.76, 6.24, 2.44], [3.6, 6.64, 6.13], [7.79, 1.82, 5.38], [5.05, 1.79, 10.0], [4.52, 4.15, 1.14], [3.38, 0.56, 2.2], [1.23, 6.08, 8.3], [0.47, 1.01, 0.5], [9.59, 6.81, 2.85], [3.87, 5.12, 3.68], [6.1, 3.05, 3.18], [6.27, 7.83, 5.56], [0.02, 8.47, 8.96], [2.13, 7.81, 3.81]], "B": [[5.73, 0.15, 3.66], [8.93, 3.25, 2.72], [7.67, 9.52, 0.3], [8.13, 5.85, 4.85]], "Li": [[0.62, 1.59, 4.34], [2.11, 5.94, 1.14], [3.71, 2.32, 4.64]], "O": [[0.21, 0.59, 2.13], [8.74, 8.59, 0.2], [2.78, 5.39, 5.1], [1.46, 2.46, 0.7], [9.22, 9.57, 7.84], [7.82, 5.26, 6.05], [8.55, 3.33, 1.44], [2.92, 9.04, 2.78], [3.59, 0.57, 0.39], [1.3, 9.53, 9.87], [8.83, 8.36, 3.27], [7.9, 8.29, 6.08], [7.25, 0.97, 6.93], [9.3, 1.57, 9.42], [8.76, 0.51, 4.47], [5.76, 8.92, 4.2], [5.79, 7.5, 1.69], [8.35, 6.22, 1.66], [6.83, 9.63, 9.32], [7.89, 3.07, 3.67], [4.93, 1.33, 8.26], [0.76, 8.4, 4.96], [5.78, 4.79, 2.32], [1.1, 0.52, 6.32], [5.36, 4.19, 7.63], [4.99, 3.93, 4.47], [3.84, 3.2, 9.77], [2.83, 3.48, 7.45], [3.59, 1.14, 6.07], [1.22, 6.87, 2.59], [1.85, 4.88, 9.49], [5.31, 6.35, 5.95], [9.95, 6.7, 9.35], [3.76, 8.08, 10.03], [3.07, 8.17, 5.53], [6.79, 6.84, 9.29], [5.66, 8.88, 6.93], [8.58, 4.25, 8.71], [9.24, 2.52, 6.5], [6.62, 2.54, 9.46], [6.74, 3.07, 6.08], [9.33, 5.83, 4.29], [3.87, 6.85, 3.41], [1.42, 1.82, 8.2], [7.57, 0.17, 1.46], [2.7, 1.83, 3.11], [0.18, 3.28, 3.13], [1.14, 7.82, 7.7], [0.51, 5.06, 6.96], [5.2, 2.51, 1.68], [7.04, 6.48, 4.18], [4.52, 5.53, 0.01], [6.16, 1.33, 4.14], [3.03, 4.38, 2.26], [5.06, 0.05, 2.47], [3.06, 9.5, 7.95], [1.74, 2.79, 5.41], [3.06, 6.05, 7.66]], "Si": [[2.2, 1.81, 6.66], [2.94, 9.37, 9.56]]}}, "density": {"method": "The volume that VASP's r²SCAN+rVV10 gave after the learned potential's quench.", "known_error": "It was 4% from the measured density (root mean square) in 45 oxide glasses and dense films.", "g_per_cm3": 3.07}, "thermal_conductivity": {"method": "Calculated by the harmonic theory of Allen and Feldman, in r²SCAN+rVV10 without spin, by our plane-wave PAW DFT code. That relaxed the cell's atoms again at its volume, to 0.003 eV/Å, and found its force constants by perturbation theory, at 500 eV and Γ. They were interpolated to 4×4×4 wavevectors, with the long-ranged forces of the Born charges. A mode's diffusivity sums its couplings to the others by the heat flux, and we gave that sum's delta function a Gaussian's standard deviation of 1.6 meV, which is four spacings of the lower half of the modes. The modes have Bose–Einstein statistics, and the structure is frozen at every temperature. Anharmonicity, the long free paths of sound waves, any electrons' heat and a film's interfaces are left out.", "known_error": "It usually reads low, and it failed its check on films. For about 55 bulk oxide glasses at room temperature, it gave a median 0.8 of the measured value, and 0.65 to 1.1 for eight in ten. About a quarter of those were measured as diffusivities, which we multiplied by our own heat capacities. For 19 oxide and nitride films the median was 0.8 too, but that range was 0.5 to 1.6, and it predicted the changes between one laboratory's films no better than assuming none. In–Zn and In–Ga–Zn oxides read 0.45 to 0.75, and no oxide of Hf or Zr could be checked. Other temperatures are nearly unchecked, and the cold values can be much lower still, as Si₃N₄'s was at 100 K.", "at_300_k_w_per_m_k": 1.37, "along_x_y_and_z_at_300_k_w_per_m_k": [1.39, 1.4, 1.32], "by_temperature_w_per_m_k": {"100 K": 0.527, "150 K": 0.832, "200 K": 1.07, "250 K": 1.24, "300 K": 1.37, "400 K": 1.54, "500 K": 1.63, "600 K": 1.69}}, "dielectric_response": {"method": "Perturbation theory in r²SCAN+rVV10 by our DFT code, on a shifted 2×2×2 mesh, with the ions' part from the harmonic modes at Γ. One soft mode can dominate that part in a cell.", "known_error": "These weren't themselves checked against measurements. In 356 oxide cells both constants were a median 2% above those of a method in VASP, whose static constant erred by about 25% against measured oxides. That one was 1.6 to 1.8 times too high for five of nine films with much La or Zr, and only 0.4 to 0.6 of the four highest measured constants, those of Nb₂O₅, SrTa₂O₆, LaLuO₃ and a bismuth borate.", "electronic_dielectric_constant": 2.79, "static_dielectric_constant": 10.2, "mean_born_charges_e": {"Al": 2.77, "B": 2.12, "Li": 1.12, "O": -1.8, "Si": 3.28}}, "run_times": ["r²SCAN+rVV10 relaxation, perturbation theory with a field and Allen–Feldman sums in our DFT code (98 atoms): 309 s on 16 vCPUs (AMD EPYC)."]}